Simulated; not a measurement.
{"formula": "LiLaZn2H8", "space_group": "P-3", "property": "band gap", "method": {"name": "HSE06, without phonons or spin–orbit coupling, but for the values that name the coupling", "program": "dft", "known_error": "In our tests on 150 semiconductors to which it gave 1 to 4 eV, HSE06 missed the measured gap by 0.3 eV on average, and was up to about 1 eV too narrow in ionic ones."}, "notes": ["HSE06's band edges were sought on its k-mesh, at points where the ground state's bands lie at or near their edges, and where its own levels pointed to a narrower gap. So a place that symmetry doesn't fix is usually taken from those bands, and is only rough.", "Coordinates of k are in the reciprocal axes of the conventional cell."], "structure": {"cell": {"a": 4.71, "c": 6.838}, "sites": [["Li", "1a", 0, 0, 0], ["La", "1b", 0, 0, 0.5], ["Zn", "2d", "1/3", "2/3", 0.2396], ["H", "2d", "1/3", "2/3", 0.4912], ["H", "6g", 0.0366, 0.3022, 0.2008]], "relaxed_in": "r²SCAN", "starting_structure": "a calculated one from the Alexandria database"}, "values": {"band_gap_eV": 3.44, "gap_type": "indirect", "valence_top_at": "near k = (0.17, 0.11, 0.47)", "conduction_bottom_at": "A", "least_direct_gap_eV": 3.55, "least_direct_gap_at": "A", "band_gap_with_spin_orbit_eV": 3.41}, "ground_state": {"method": "r²SCAN", "program": "dft", "energy_above_hull_meV_per_atom": 41, "band_gap_eV": 2.95, "magnetic_order": "none"}, "notes_on_the_results": {"notes": ["The gap with spin–orbit coupling is HSE06's, less the 0.03 eV that the coupling takes from the gap in r²SCAN on this structure."]}, "run_times": {"this_property": ["HSE06 single point with band energies (12 atoms, 81 k-points, bands at 4 k-points): 14 s on 16 vCPUs (Intel Xeon).", "r²SCAN+SOC single point with band energies (12 atoms, 81 k-points, with a search for the band edges over many further k-points): 6 s on 16 vCPUs (AMD EPYC).", "Together these used 5.3 vCPU-minutes.", "Of these, the runs added for a study of the band edges with spin–orbit coupling (methods run: r²SCAN+SOC) used 96 vCPU-seconds.", "A calculation may also rest on runs that weren't added for it."]}}